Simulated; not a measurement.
{"formula": "Cu10Te4S13", "space_group": "Cm", "property": "point defect", "of": {"defect": "Te vacancy", "site": ["Te", "2a", 0.6991, 0, 0.4696]}, "method": {"name": "r²SCAN supercell at one k-point, searched from several starting structures in PBEsol, corrected for its size, and set against HSE06's band edges", "program": "VASP 6.6.1, with our DFT code for the band edges and the permittivity, and pydefect 0.10.1 for the correction"}, "notes": ["At a charge of −2 or above, the vacancy's holes can bond the anions around it in many ways. So further starting structures brought those anions together, or moved one towards the empty site. The most promising new structures, if any, were also relaxed in r²SCAN, and count where it finds them clearly lower. A still lower one isn't ruled out.", "The remaining notes are on the crystal's structure and ground state.", "r²SCAN puts Cu's and Ag's filled d levels too high, so such a compound's gap is typically 0.6 to 1.1 eV too narrow, and can close."], "caution": "Some of these results are doubtful; see the notes after them.", "values": {"host_band_gap_eV": 1.25, "stable_charges": [1, 0], "further_charges_may_be_stable": true, "transition_levels": [{"charges": "+1/0", "above_valence_band_eV": 0.55, "below_conduction_band_eV": 0.7}], "formation_energy_with_fermi_level_at_valence_band_top_eV": {"+2": 1.02, "+1": 0.54, "0": 1.09, "-1": 2.6, "-2": 3.92, "-3": 5.76, "-4": 6.46}, "formation_energy_with_fermi_level_in_mid_gap_eV": 1.09, "growth_for_these_energies": {"favours_the_defect": "most", "chemical_potentials_from_elements_at_0_K_eV": {"Te": 0.0}, "in_equilibrium_with": ["the phases into which the crystal would decompose, in its place", "elemental Te"]}, "unpaired_electrons": {"+1": 1, "0": 0}, "capture_of_a_carrier": {"charge_before": 1, "captures": "electron", "zero_phonon_line_eV": 0.7, "relaxation_energy_eV": 0.09, "mean_phonon_energy_meV": null, "huang_rhys_factor": null, "classical_barrier_to_nonradiative_capture_eV": null, "emission_peak_if_radiative_eV": 0.61, "emission_width_at_300_K_eV": 0.16}}, "structure": {"cell": {"a": 10.142, "b": 14.619, "c": 8.914, "beta": 124.49}, "sites": [["Cu", "2a", 0, 0, 0], ["Cu", "2a", 0.4311, 0, 0.9897], ["Cu", "4b", 0.0952, 0.3742, 0.7456], ["Cu", "4b", 0.2147, 0.2545, 0.4976], ["Cu", "4b", 0.3305, 0.1098, 0.2265], ["Cu", "4b", 0.3356, 0.3747, 0.2451], ["Te", "2a", 0.2112, 0, 0.5283], ["Te", "2a", 0.6991, 0, 0.4696], ["Te", "4b", 0.4698, 0.2646, 0.9831], ["S", "2a", 0.2286, 0, 0.02], ["S", "2a", 0.7419, 0, 0.7711], ["S", "2a", 0.9631, 0, 0.2229], ["S", "4b", 0.0781, 0.3867, 0.9921], ["S", "4b", 0.1995, 0.2363, 0.7438], ["S", "4b", 0.3419, 0.1263, 0.4807], ["S", "4b", 0.3693, 0.3747, 0.5203], ["S", "4b", 0.453, 0.2401, 0.2453]], "relaxed_in": "r²SCAN", "starting_structure": "a calculated one from the Open Quantum Materials Database"}, "ground_state": {"method": "r²SCAN", "program": "our DFT code", "energy_above_hull_meV_per_atom": 19, "magnetic_order": "none"}, "notes_on_the_results": {"notes": ["Charges from +2 to −4 were calculated, in a supercell of 54 atoms whose images lie 10.1 Å apart. There, at one mean-value k-point, away from Γ, VASP relaxed 49 defect structures with PBEsol, and then, with r²SCAN, the best at each charge that the defect held. A relaxation stops, often at its first step in the second functional, once it is predicted to gain under 4 meV more in the first or 8 meV in the second, and that gain is counted. One that runs out of steps may have up to 50 meV left. The size correction (after Kumagai and Oba) uses a static permittivity of 12.5 to 13.7 by axis. Of three sites it is on the one that is lowest at a charge of −4, by 0.25 and 0.27 eV in PBEsol. Its other charges were started only there, and on another site its levels may differ.", "Aligned by the mean electrostatic potential, HSE06's valence-band top lies 0.63 eV below r²SCAN's, and its conduction-band bottom 0.03 eV above r²SCAN's, whose gap is 0.58 eV with the supercell's settings. These values leave out spin–orbit coupling, which narrows the ground state's gap by 0.02 eV. Unless it is said below, a deep level stays put while those edges move, so its depth changes by that edge's shift.", "No negative state was found to be stable in the gap (though the crossing (0/−1) lies only 0.26 eV inside the conduction band).", "At a charge of 0, one S atom nearby moves 2.4 Å, into the empty site, and then has 2 S at 2.09 to 2.14 Å. At a charge of +1, with one unpaired electron and 66% of the atoms' spin on three S and three Cu, one S atom nearby moves 2.5 Å, into the empty site, and then has 2 S at 2.05 to 2.11 Å.", "At a charge of −2 it or the atoms near it can rearrange, but the best such structure that was found misses being stable by 0.34 eV where it comes nearest: one S atom nearby moves 1.9 Å towards the site, and then has 1 S at 2.13 Å and 2 Cu at 2.31 Å.", "These energies put the crystal 19 meV per atom above its competing phases of other formulas, which is within the functional's error, so it is taken as level with them, which narrows the chemical potentials' range or fixes them.", "At a charge of +1 the defect can capture an electron from the conduction-band bottom, which frees 0.70 eV. The atoms then move, by 2.1 amu^½ Å in mass-weighted distance, and give 0.09 eV to phonons, so the emission peaks at 0.61 eV. They relax too little within the cell for the phonons' energy to be told from noise, but by a classical estimate the band is 0.16 eV wide at half its height at 300 K. As it came, that energy is 25 meV, for a Huang–Rhys factor of 3.6, which is only for information. The two states' parabolas cross 1.0 eV up, which is the classical barrier to capture without light. Any error in HSE06's gap passes into these energies. With so little relaxation the barrier can't be told from noise either. In our tests in GaN, this method's emission peaks were 0.15 to 0.9 eV too low.", "With the Fermi level at the conduction-band bottom, Cu on Te's site and a distant vacancy of Cu together cost 1.0 eV less, so there this vacancy may turn into such a pair.", "At a charge of +2 and −3, where it isn't stable, the last carriers may be the band's own, which only so small a cell holds near the defect. The size correction reaches 2.9 eV, so the energy at a charge of −3 and −4 is less sure. The level (+1/0) lies inside r²SCAN's own valence band, and would leave the gap if it moved with that edge to HSE06's. Only the nearest neighbours are listed, so longer bonds may be left out."], "on_the_method": {"known_error": "This sort of defect wasn't checked systematically, but donors' levels deeper than 0.1 eV were 0.4 eV from measured ones on average, and anion vacancies' 0.6 eV; formation energies were 0.5 eV off for Schottky and Frenkel pairs, nearly all in halides, and a like calculation of neutral oxygen vacancies was 0.8 eV off."}}, "run_times": {"this_property": ["Our DFT code, HSE06 single point with band energies (27 atoms, 3×3×3 k-mesh, bands at 5 k-points): 6.3 min on 32 vCPUs (AMD EPYC).", "Our DFT code, r²SCAN single point with band energies (27 atoms, 32 k-points, bands at 4 k-points): 13 s on 16 vCPUs (AMD EPYC).", "Our DFT code, r²SCAN DFPT Γ-point phonons, permittivity and Born charges with their ground state (27 atoms, 45 k-points, 135-point k-mesh for the density and further k-points of its own for the field's response): 14 min on 16 vCPUs (AMD EPYC).", "pydefect, finite-size charge corrections, 46 runs: 1 to 3 s each on 4 vCPUs, summing to 97 s.", "Its runs, timed or not, include those on the perfect crystal, and any on an element, but not those behind its hull of competing phases."]}}